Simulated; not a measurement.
{"series": "AlN with 2 X on cation sites and 1 Ta on cation sites, in a cell of 48 formula units, stress-free", "what_changes": "the element X", "about": "These values are gathered from the members' own records, and the series may have further members that aren't given here. A pair of members is compared in the methods that have both. The methods disagree on it if two put it in opposite orders, each by more than any stated margin, and it's otherwise too close to tell if one is within that margin. Signs are counted likewise. A percentage is null where the mean size is within the margin. Agreement between methods doesn't show that they're right.", "quantities": [{"quantity": "the rock salt phase's energy over the wurtzite phase's, in meV per formula unit", "methods_and_checks": ["DFT, from structures that the learned potential PET-MAD proposed. Each semilocal functional has its own relaxations, and any other method is a single point on those of r²SCAN+rVV10. Rock salt's cations are always quasi-random. The nearest checks against measurements follow, for r²SCAN+rVV10. The dopant's share past which rock salt is lower than wurtzite, against where it first appears in films: 33% off on 4 values (mark 25%). This missed our marks. It's 49% against 35 to 40% in AlScN, 37% against 58% in ZnMgO, and 19% against 30% in AlCrN."], "members": [{"member": "Mg", "r²SCAN+rVV10": 265.7, "r²SCAN": 307.6, "PBEsol": 177.2, "LDA": 161.7, "HSE06": 257.5}, {"member": "Ca", "r²SCAN+rVV10": 295.5, "r²SCAN": 337.8, "PBEsol": 201.5, "LDA": 186.9, "HSE06": 288.8}, {"member": "Zn", "r²SCAN+rVV10": 309.8, "r²SCAN": 352.1, "PBEsol": 220.9, "LDA": 208.2, "HSE06": 301.5}], "agreement": {"margin": 2.0, "all methods": {"on_each_member's_sign": {"agree": 3, "disagree": 0}, "on_each_pair's_order": {"agree": 3, "disagree": 0}}, "r²SCAN against r²SCAN+rVV10": {"on_each_member's_sign": {"agree": 3, "disagree": 0}, "on_each_pair's_order": {"agree": 3, "disagree": 0}, "mean_difference": 42.2, "mean_absolute_difference_as_percent_of_the_mean_size": 14.5, "mean_absolute_difference_in_changes_between_members_as_percent_of_their_mean_size": 0.9}, "PBEsol against r²SCAN+rVV10": {"on_each_member's_sign": {"agree": 3, "disagree": 0}, "on_each_pair's_order": {"agree": 3, "disagree": 0}, "mean_difference": -90.5, "mean_absolute_difference_as_percent_of_the_mean_size": 31.2, "mean_absolute_difference_in_changes_between_members_as_percent_of_their_mean_size": 12.5}, "LDA against r²SCAN+rVV10": {"on_each_member's_sign": {"agree": 3, "disagree": 0}, "on_each_pair's_order": {"agree": 3, "disagree": 0}, "mean_difference": -105.0, "mean_absolute_difference_as_percent_of_the_mean_size": 36.1, "mean_absolute_difference_in_changes_between_members_as_percent_of_their_mean_size": 15.9}, "HSE06 against r²SCAN+rVV10": {"on_each_member's_sign": {"agree": 3, "disagree": 0}, "on_each_pair's_order": {"agree": 3, "disagree": 0}, "mean_difference": -7.73, "mean_absolute_difference_as_percent_of_the_mean_size": 2.7, "mean_absolute_difference_in_changes_between_members_as_percent_of_their_mean_size": 3.6}}}, {"quantity": "the wurtzite phase's gap, in eV", "methods_and_checks": ["DFT, from structures that the learned potential PET-MAD proposed. Each semilocal functional has its own relaxations, and any other method is a single point on those of r²SCAN+rVV10. The gap counts a defect's level. The nearest checks against measurements follow. The HSE06 gap, against AlScN, AlBN, AlYN and ZnMgO films: 12% off on 13 values (mark 10%); the changes are 39% off; 7 of 8 go the right way. This missed our marks."], "members": [{"member": "Mg", "r²SCAN+rVV10": 3.44, "r²SCAN": 3.45, "PBEsol": 3.01, "LDA": 2.99, "HSE06": 4.35}, {"member": "Ca", "r²SCAN+rVV10": 3.08, "r²SCAN": 3.09, "PBEsol": 2.69, "LDA": 2.66, "HSE06": 4.03}, {"member": "Zn", "r²SCAN+rVV10": 3.25, "r²SCAN": 3.26, "PBEsol": 2.85, "LDA": 2.82, "HSE06": 4.19}], "agreement": {"margin": 0.03, "all methods": {"on_each_member's_sign": {"agree": 3, "disagree": 0}, "on_each_pair's_order": {"agree": 3, "disagree": 0}}, "r²SCAN against r²SCAN+rVV10": {"on_each_member's_sign": {"agree": 3, "disagree": 0}, "on_each_pair's_order": {"agree": 3, "disagree": 0}, "mean_difference": 0.01, "mean_absolute_difference_as_percent_of_the_mean_size": 0.3, "mean_absolute_difference_in_changes_between_members_as_percent_of_their_mean_size": 0.0}, "PBEsol against r²SCAN+rVV10": {"on_each_member's_sign": {"agree": 3, "disagree": 0}, "on_each_pair's_order": {"agree": 3, "disagree": 0}, "mean_difference": -0.407, "mean_absolute_difference_as_percent_of_the_mean_size": 12.5, "mean_absolute_difference_in_changes_between_members_as_percent_of_their_mean_size": 11.1}, "LDA against r²SCAN+rVV10": {"on_each_member's_sign": {"agree": 3, "disagree": 0}, "on_each_pair's_order": {"agree": 3, "disagree": 0}, "mean_difference": -0.433, "mean_absolute_difference_as_percent_of_the_mean_size": 13.3, "mean_absolute_difference_in_changes_between_members_as_percent_of_their_mean_size": 8.3}, "HSE06 against r²SCAN+rVV10": {"on_each_member's_sign": {"agree": 3, "disagree": 0}, "on_each_pair's_order": {"agree": 3, "disagree": 0}, "mean_difference": 0.933, "mean_absolute_difference_as_percent_of_the_mean_size": 28.7, "mean_absolute_difference_in_changes_between_members_as_percent_of_their_mean_size": 11.1}}}, {"quantity": "the barrier to uniform reversal by the layered hexagonal structure, in meV per formula unit", "methods_and_checks": ["DFT, from structures that the learned potential PET-MAD proposed. Each semilocal functional has its own relaxations, and any other method is a single point on those of r²SCAN+rVV10. A barrier is its top over the starting state, so it leaves out the larger climb from any lower structure on the way. Barriers have no measured values. The nearest checks against measurements follow, for r²SCAN+rVV10. The steepest slope of a uniform reversal's energy against its polarisation, in stress-free cells, against alloy films' coercive fields: 4.0 times as large on 9 values (mark 50%). This missed our marks. In clamped AlScN it's 6 times. Films switch by nuclei and moving walls. That slope's relative changes, against those of coercive fields: the changes are 39% off; 12 of 14 go the right way. This met our marks."], "members": [{"member": "Mg", "r²SCAN+rVV10": 193.5, "r²SCAN": 202.2, "PBEsol": 163.4, "LDA": 161.8, "HSE06": 191.1}, {"member": "Ca", "r²SCAN+rVV10": 205.1, "r²SCAN": 214.2, "PBEsol": 170.5, "LDA": 168.5, "HSE06": 202.5}, {"member": "Zn", "r²SCAN+rVV10": 212.8, "r²SCAN": 221.9, "PBEsol": 181.3, "LDA": 180.5, "HSE06": 210.0}], "agreement": {"margin": 2.0, "all methods": {"on_each_member's_sign": {"agree": 3, "disagree": 0}, "on_each_pair's_order": {"agree": 3, "disagree": 0}}, "r²SCAN against r²SCAN+rVV10": {"on_each_member's_sign": {"agree": 3, "disagree": 0}, "on_each_pair's_order": {"agree": 3, "disagree": 0}, "mean_difference": 8.97, "mean_absolute_difference_as_percent_of_the_mean_size": 4.4, "mean_absolute_difference_in_changes_between_members_as_percent_of_their_mean_size": 2.1}, "PBEsol against r²SCAN+rVV10": {"on_each_member's_sign": {"agree": 3, "disagree": 0}, "on_each_pair's_order": {"agree": 3, "disagree": 0}, "mean_difference": -32.1, "mean_absolute_difference_as_percent_of_the_mean_size": 15.7, "mean_absolute_difference_in_changes_between_members_as_percent_of_their_mean_size": 23.3}, "LDA against r²SCAN+rVV10": {"on_each_member's_sign": {"agree": 3, "disagree": 0}, "on_each_pair's_order": {"agree": 3, "disagree": 0}, "mean_difference": -33.5, "mean_absolute_difference_as_percent_of_the_mean_size": 16.5, "mean_absolute_difference_in_changes_between_members_as_percent_of_their_mean_size": 25.4}, "HSE06 against r²SCAN+rVV10": {"on_each_member's_sign": {"agree": 3, "disagree": 0}, "on_each_pair's_order": {"agree": 3, "disagree": 0}, "mean_difference": -2.6, "mean_absolute_difference_as_percent_of_the_mean_size": 1.3, "mean_absolute_difference_in_changes_between_members_as_percent_of_their_mean_size": 2.1}}}, {"quantity": "the barrier on the lowest free path found, in meV per formula unit", "methods_and_checks": ["DFT, from structures that the learned potential PET-MAD proposed. Each semilocal functional has its own relaxations, and any other method is a single point on those of r²SCAN+rVV10. A barrier is its top over the starting state, so it leaves out the larger climb from any lower structure on the way. On a free path the rows of atoms needn't reverse in step, so its barrier depends on the cell's size. The main method is r²SCAN+rVV10. The other methods have only the saddle that is highest in the main one. Barriers have no measured values. The nearest checks against measurements follow, for r²SCAN+rVV10. The steepest slope of a uniform reversal's energy against its polarisation, in stress-free cells, against alloy films' coercive fields: 4.0 times as large on 9 values (mark 50%). This missed our marks. In clamped AlScN it's 6 times. Films switch by nuclei and moving walls. That slope's relative changes, against those of coercive fields: the changes are 39% off; 12 of 14 go the right way. This met our marks."], "members": [{"member": "Mg", "r²SCAN+rVV10": 88.7, "r²SCAN": 85.2, "PBEsol": 85.8, "LDA": 89.2, "HSE06": 85.5}, {"member": "Ca", "r²SCAN+rVV10": 86.3, "r²SCAN": 82.0, "PBEsol": 84.2, "LDA": 88.2, "HSE06": 82.1}, {"member": "Zn", "r²SCAN+rVV10": 90.7, "r²SCAN": 87.1, "PBEsol": 87.8, "LDA": 91.3, "HSE06": 87.1}], "agreement": {"margin": 2.0, "all methods": {"on_each_member's_sign": {"agree": 3, "disagree": 0}, "on_each_pair's_order": {"agree": 1, "disagree": 0, "too_close_to_tell": 2}}, "r²SCAN against r²SCAN+rVV10": {"on_each_member's_sign": {"agree": 3, "disagree": 0}, "on_each_pair's_order": {"agree": 2, "disagree": 0, "too_close_to_tell": 1}, "mean_difference": -3.8, "mean_absolute_difference_as_percent_of_the_mean_size": 4.3, "mean_absolute_difference_in_changes_between_members_as_percent_of_their_mean_size": 18.2}, "PBEsol against r²SCAN+rVV10": {"on_each_member's_sign": {"agree": 3, "disagree": 0}, "on_each_pair's_order": {"agree": 1, "disagree": 0, "too_close_to_tell": 2}, "mean_difference": -2.63, "mean_absolute_difference_as_percent_of_the_mean_size": 3.0, "mean_absolute_difference_in_changes_between_members_as_percent_of_their_mean_size": 18.2}, "LDA against r²SCAN+rVV10": {"on_each_member's_sign": {"agree": 3, "disagree": 0}, "on_each_pair's_order": {"agree": 1, "disagree": 0, "too_close_to_tell": 2}, "mean_difference": 1.0, "mean_absolute_difference_as_percent_of_the_mean_size": 1.1, "mean_absolute_difference_in_changes_between_members_as_percent_of_their_mean_size": 31.8}, "HSE06 against r²SCAN+rVV10": {"on_each_member's_sign": {"agree": 3, "disagree": 0}, "on_each_pair's_order": {"agree": 2, "disagree": 0, "too_close_to_tell": 1}, "mean_difference": -3.67, "mean_absolute_difference_as_percent_of_the_mean_size": 4.1, "mean_absolute_difference_in_changes_between_members_as_percent_of_their_mean_size": 22.7}}}, {"quantity": "the polarisation that reverses by the layered hexagonal structure, in μC/cm²", "methods_and_checks": ["DFT, from structures that the learned potential PET-MAD proposed. Each semilocal functional has its own relaxations, and any other method is a single point on those of r²SCAN+rVV10. The nearest checks against measurements follow, for r²SCAN+rVV10. The polarisation, against the remanent one of AlScN, AlBN, AlYN, AlGdN, GaScN and ZnMgO films: 7% off on 15 values (mark 10%); the changes are 37% off; 6 of 6 go the right way. This met our marks."], "members": [{"member": "Mg", "r²SCAN+rVV10": 132.5, "r²SCAN": 132.3, "PBEsol": 131.3, "LDA": 133.3}, {"member": "Ca", "r²SCAN+rVV10": 130.9, "r²SCAN": 130.7, "PBEsol": 129.8, "LDA": 131.8}, {"member": "Zn", "r²SCAN+rVV10": 133.4, "r²SCAN": 133.2, "PBEsol": 132.3, "LDA": 134.5}], "agreement": {"margin": 0.3, "all methods": {"on_each_member's_sign": {"agree": 3, "disagree": 0}, "on_each_pair's_order": {"agree": 3, "disagree": 0}}, "r²SCAN against r²SCAN+rVV10": {"on_each_member's_sign": {"agree": 3, "disagree": 0}, "on_each_pair's_order": {"agree": 3, "disagree": 0}, "mean_difference": -0.2, "mean_absolute_difference_as_percent_of_the_mean_size": 0.2, "mean_absolute_difference_in_changes_between_members_as_percent_of_their_mean_size": 0.0}, "PBEsol against r²SCAN+rVV10": {"on_each_member's_sign": {"agree": 3, "disagree": 0}, "on_each_pair's_order": {"agree": 3, "disagree": 0}, "mean_difference": -1.13, "mean_absolute_difference_as_percent_of_the_mean_size": 0.9, "mean_absolute_difference_in_changes_between_members_as_percent_of_their_mean_size": 4.0}, "LDA against r²SCAN+rVV10": {"on_each_member's_sign": {"agree": 3, "disagree": 0}, "on_each_pair's_order": {"agree": 3, "disagree": 0}, "mean_difference": 0.933, "mean_absolute_difference_as_percent_of_the_mean_size": 0.7, "mean_absolute_difference_in_changes_between_members_as_percent_of_their_mean_size": 12.0}}}]}